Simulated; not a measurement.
{"formula": "NaMgUBr6", "space_group": "P-31c", "property": "effective masses", "method": {"name": "r²SCAN+U without spin–orbit coupling or phonons, as the bare bands' conductivity masses, averaged over each edge's carriers at 300 K", "program": "The DFT code and BoltzTraP2 26.3.1"}, "notes": ["A carrier's mass is the harmonic mean over directions.", "The distance to the next band is the least at one k-point, among the states within 0.1 eV of the edge.", "A density-of-states mass is that of one band with both spins which would hold as many carriers.", "The moments are held in their order, which a real crystal may have lost at 300 K. Another order, even of nearly the same energy, can halve or double a heavy mass.", "Values are capped at 50 mₑ. A heavier mass is only rough, and the interpolation's noise can make it far too light.", "These masses can depend strongly on the U, and with the same U two codes differed by a quarter in one of our tests. Real carriers in such a crystal may hop as small polarons, which are left out.", "In reality an actinide's 5f bands are much changed by spin–orbit coupling and by correlation, which are left out, so the figures for any edge that is made of them are only a rough guide.", "Coordinates of k are in the reciprocal axes of the conventional cell.", "The remaining notes are on the crystal's structure and ground state.", "The ground state's moments on uranium are the spins alone, without the orbital moments that spin–orbit coupling brings. The real moments on uranium, and their order, may be quite different, or they may vanish.", "In our tests on UO₂, CeO₂ and CeF₃, the gap in r²SCAN+U was about 1 to 3 eV too narrow (against the measured gaps in Chen and Kaltsoyannis, J. Phys. Chem. C 126, 11426, 2022; Lukens et al., Chemical Science, 2023; and Itoh et al., Journal of Luminescence, 2009).", "With spin–orbit coupling a gap in r²SCAN+U is usually too narrow, so it needn't be nearer the real one than the gap without.", "r²SCAN+U can choose the wrong magnetic order, or give one to a crystal that really has none."], "caution": "Some of these results are doubtful; see the notes after them.", "structure": {"cell": {"a": 7.155, "c": 13.044}, "sites": [["Na", "2b", 0, 0, 0], ["Mg", "2c", "1/3", "2/3", 0.25], ["U", "2d", "2/3", "1/3", 0.25], ["Br", "12i", 0.0253, 0.3632, 0.1293]], "relaxed_in": "r²SCAN+U (U = 1 eV on uranium)", "starting_structure": "a calculated one from the Alexandria database"}, "values": {"electron_mass_mₑ": 4.0, "electron_masses_by_direction_mₑ": {"in the ab plane": 2.8, "along c": 40}, "electron_density_of_states_mass_mₑ": 6.0, "effective_density_of_conduction_states_at_300_K_per_cm3": 3.7e+20, "conduction_bottom_at": "near k = (0.67, −0.33, 0.12)", "distance_to_the_next_conduction_band_of_its_spin_eV": 0.0, "distance_to_the_conduction_bottom_of_the_other_spin_eV": 0.27, "hole_mass_mₑ": "over 50", "hole_masses_by_direction_mₑ": {"in the ab plane": "over 50", "along c": "over 50"}, "hole_density_of_states_mass_mₑ": 31, "effective_density_of_valence_states_at_300_K_per_cm3": 4.4e+21, "valence_top_at": "near k = (0.67, −0.33, 0.12)", "distance_to_the_next_valence_band_of_its_spin_eV": 0.0, "distance_to_the_valence_top_of_the_other_spin_eV": 2.23}, "ground_state": {"method": "r²SCAN+U", "program": "dft", "energy_above_hull_meV_per_atom": 33, "magnetic_order": "ferromagnetic", "kind_of_order_is_decided_in_this_method": false}, "notes_on_the_results": {"notes": ["Two bands of one spin meet at the conduction bottom, to within 5 meV.", "Holes, whose edge lies at a point near k = (0.67, −0.33, 0.12): 140 mₑ in the ab plane and 290 along c, with a harmonic mean of 170. Their density-of-states mass, that of one band with both spins which would hold as many carriers as all their valleys do, is 31.2 mₑ. Two bands of one spin meet at the edge, to within 5 meV. The other spin's edge lies about 2.23 eV lower.", "HSE06 puts the conduction bottom at Γ, so the electrons' masses may differ from these.", "HSE06 puts the valence top at Γ, so the holes' masses may differ from these.", "The remaining notes are on the crystal's structure and ground state.", "The magnetic order is undecided, since the lowest states are too close to rank with confidence. The spins lie 7.2 Å or more apart and hardly couple, so they would be paramagnetic at all but the lowest temperatures."], "on_the_method": {"known_error": "We have no test on magnets or on bands as narrow as its electrons' and holes', whose masses depend strongly on the functional and the U, and whose real carriers often hop as small polarons."}}, "run_times": {"this_property": ["r²SCAN+U single point with band energies, 5 runs (18 atoms, 75 k-points, spin-polarised): from 40 s (bands at 2 k-points) to 4.3 min (bands at 320 k-points) on 16 vCPUs, summing to 9.3 min.", "BoltzTraP2, band interpolation and Boltzmann transport (18 atoms, 19 bands, 90 irreducible k-points): 5 s on 4 vCPUs (Intel Xeon).", "Together these used 2.5 vCPU-hours."]}}